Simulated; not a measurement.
{"formula": "Sr2Au17", "space_group": "R-3m", "property": "relaxed structure and formation energy", "method": {"name": "r²SCAN", "program": "dft", "known_error": "On alloys and other crystals with few anions or none in our tests, it missed measured formation enthalpies by 0.05 eV per atom and volumes by 1.5% on average. Its competing phases and elements may have used any of our builds. Put on one zero, their energies agreed within 0.13 meV per atom in nine of ten, but about one magnetic run in fifty ended in another state."}, "notes": ["A learned potential took the relaxation's first steps, and DFT finished it. No distortion of lower symmetry was looked for, except any that an order of spins or orbitals brings, so the crystal may be unstable against one.", "The values with spin–orbit coupling rest on a further run, with no atom moved. All the others leave it out.", "The hull is built from a list of measured and predicted phases of these elements, in the same method. Most of those were relaxed by a learned potential and then loosely by DFT, which in a few left the potential's cell as it was.", "In our tests the cohesive energies of 22 transition metals missed by 0.4 eV per atom on average, and a compound carries its elements' errors in proportion.", "The states at the Fermi level are averaged over about 0.1 eV.", "A label such as Au1 counts that element's sites, in the structure's order.", "The formation energy is relative to fcc Sr (ferromagnetic in r²SCAN, unlike the real metal; the moments lower that metal by about 8 meV per Sr atom) and fcc Au.", "Our list of phases has no other structure of this formula, so none was compared."], "values": {"formation_energy_eV_per_atom": -0.305, "energy_above_hull_meV_per_atom": 0, "cohesive_energy_eV_per_atom": 3.56, "band_gap_eV": 0.0, "states_at_fermi_level_per_eV_per_atom": 0.21, "unenhanced_sommerfeld_coefficient_mJ_per_K2_per_mol_of_atoms": 0.5, "density_g_per_cm3": 15.45, "volume_Å3_per_atom": 19.94, "magnetic_order": "none", "formation_energy_with_spin_orbit_eV_per_atom": -0.304, "band_gap_with_spin_orbit_eV": 0.0, "states_at_fermi_level_with_spin_orbit_per_eV_per_atom": 0.22, "dimensions_of_bonding": 3, "is_polar": false, "nearest_neighbours_Å": {"Au–Au": 2.78, "Sr–Au": 3.33}, "neighbours": {"Sr": "19 Au at 3.33 to 3.69 Å", "Au1": "13 Au at 2.84 to 3.31 Å and 1 Sr at 3.33 Å", "Au2": "10 Au (4 at 2.78, 4 at 2.81 and 2 at 2.94 Å) and 2 Sr at 3.69 Å [icosahedron]", "Au3": "10 Au at 2.78 to 3.31 Å and 2 Sr at 3.35 Å", "Au4": "9 Au at 2.78 to 3.02 Å and 3 Sr (1 at 3.46, 1 at 3.62 and 1 at 3.67 Å) [distorted icosahedron]"}, "lowest_mixture_of_other_formulas": [{"formula": "SrAu5", "space_group": "P6/mmm", "share_of_atoms": 0.632, "formation_energy_eV_per_atom": -0.482, "structure_is_from": "the Materials Project"}, {"formula": "Au", "share_of_atoms": 0.368}], "energy_above_that_mixture_meV_per_atom": 0}, "structure": {"cell": {"a": 9.676, "c": 14.015}, "sites": [["Sr", "6c", 0, 0, 0.3392], ["Au", "6c", 0, 0, 0.1013], ["Au", "9d", 0.5, 0, 0.5], ["Au", "18f", 0.3085, 0, 0], ["Au", "18h", 0.1647, 0.8353, 0.4885]], "relaxed_in": "r²SCAN", "before_relaxation": {"source": "a calculated one from the Alexandria database", "space_group": "R-3m", "cell": {"a": 9.743, "c": 14.292}, "sites": [["Sr", "6c", 0, 0, 0.3382], ["Au", "6c", 0, 0, 0.1002], ["Au", "9d", 0.5, 0, 0.5], ["Au", "18f", 0.3054, 0, 0], ["Au", "18h", 0.1648, 0.8352, 0.4867]]}}, "notes_on_the_results": {"notes": ["The relaxed crystal is itself among the listed phases, one from Alexandria.", "No lower state came from starting with parallel spins."]}, "run_times": {"relaxation_and_ground_state": ["The learned potential PET-MAD, first guess at the structure, which DFT may not use (19 atoms): 19 s on 4 vCPUs (AMD EPYC).", "r²SCAN single point, 2 runs (19 atoms): 28 s (108 k-points, light settings) and 39 s (32 k-points, spin-polarised) on 4 vCPUs (Intel Xeon).", "r²SCAN single point, 3 runs (19 atoms): from 8 s (108 k-points, spin-polarised, light settings) to 20 s (256 k-points) on 16 vCPUs (Intel Xeon), summing to 42 s.", "r²SCAN relaxation, 2 runs (19 atoms, 5 steps): 13 s (108 k-points) and 30 s (256 k-points) on 16 vCPUs (Intel Xeon).", "r²SCAN single point with band energies (19 atoms, 112 k-points, bands at 101 k-points): 38 s on 16 vCPUs (Intel Xeon).", "r²SCAN single point with density of states (19 atoms, 50 k-points, 400-point k-mesh for the density of states): 18 s on 16 vCPUs (Intel Xeon).", "r²SCAN+SOC single point with density of states (19 atoms, 50 k-points, 400-point k-mesh for the density of states): 99 s on 16 vCPUs (Intel Xeon).", "Together these used 70 vCPU-minutes."]}}